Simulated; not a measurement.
{"formula": "KMnVBr6", "space_group": "C2/c", "property": "magnetocrystalline anisotropy and orbital moments", "method": {"name": "r²SCAN with spin–orbit coupling, in the projected form, by second variation, without the spins' canting", "program": "dft", "known_error": "Our tests hardly cover such a crystal, and so don't give its error. r²SCAN has no unique form for spins that can tilt. On 60 random magnets with small cells, in the DFT code but with older PAW data and coarser k-meshes, the spin–orbit part in its multicollinear form, which we trust less, differed from the projected form's by a median of 21%, and had the other sign for 6."}, "notes": ["These values belong to the calculated collinear order, which may well not be the real one, and another order would have others.", "The remaining notes are on the crystal's structure and ground state.", "In our tests on five chlorides and bromides, the gap in r²SCAN with a U was up to 1.5 eV too narrow.", "r²SCAN+U+rVV10 can choose the wrong magnetic order, or give one to a crystal that really has none.", "With a U, an order of the d orbitals can distort a crystal far more than it really does."], "caution": "Some of these results are doubtful; see the notes after them.", "structure": {"cell": {"a": 6.787, "b": 11.765, "c": 13.936, "beta": 90.49}, "sites": [["K", "4a", 0, 0, 0], ["Mn", "4e", 0, 0.3333, 0.25], ["V", "4e", 0, 0.668, 0.25], ["Br", "8f", 0.1247, 0.4931, 0.8586], ["Br", "8f", 0.1752, 0.1891, 0.8576], ["Br", "8f", 0.1948, 0.181, 0.3569]], "relaxed_in": "r²SCAN+U+rVV10 (U = 1.7 eV on Mn and 1 eV on V)", "starting_structure": "a calculated one from the Alexandria database"}, "values": {"anisotropy_constant_MJ_per_m3": 0.0048, "anisotropy_energy_meV_per_magnetic_atom": 0.0042, "easy_axis": "[0.31 0 1]", "hard_axis": "[1 0 −0.07]", "direction_is_clear_of_the_known_error": false, "spin_magnetisation_T": 0.29, "orbital_moments_μB": {"spins along [0.31 0 1]": {"Mn": 0.014, "V": -0.027}, "spins along b": {"Mn": 0.012, "V": -0.026}}}, "ground_state": {"method": "r²SCAN+U+rVV10", "program": "dft", "energy_above_hull_meV_per_atom": 30, "magnetic_order": "ferromagnetic", "kind_of_order_is_decided_in_this_method": false}, "notes_on_the_results": {"notes": ["These values may be far off, even in sign, since it is an insulator whose V has 2 of one spin's d orbitals, and none of the other's, over 80% full.", "Spin–orbit coupling is added to the collinear state by second variation. In r²SCAN the spin moments within atomic spheres are Mn 4.50, V 1.84 μB. This calculation leaves out the U, so its moments and gap differ from the ground state's. The magnetic atoms are taken to be those of Mn and V. Without spin–orbit coupling, and on a rough k-mesh, the gap is about 0.7 eV.", "The easiest direction comes out as [0.31 0 1]. Spins along b cost 0.0042 meV per magnetic atom more, and along [1 0 −0.07], the hardest, 0.0956. The barrier between the first two is K = 0.0048 MJ/m³. K is less than semilocal functionals usually miss by in an insulator, so which direction is easier isn't settled.", "In meV per magnetic atom, the energy along b less that along [0.31 0 1] is made of +0.0231 from spin–orbit coupling in second variation and −0.0189 from the dipolar fields between the atoms (without a sample's shape). Half the change in each element's spin–orbit energy is K −0.0001, Mn +0.0155, V −0.0016, Br +0.0097. That splits what two elements cause together equally between them, and would add up to the first part if second order were exact.", "Orbital moments are means over a site's atoms, projected on orthogonalised (Löwdin) atomic orbitals, in second variation, and positive where parallel to the atom's spin.", "The anisotropy field 2|K|/M would be 0.042 T and the hardness 0.27, but no field, magnetic hardness or energy product is given as a value, since K's sign isn't settled.", "The dipolar part is summed over the spin density of the run without spin–orbit coupling. It leaves out each atom's field on itself, taking an atom to be all the points that lie nearest to it. With touching spheres as the atoms, it would be −0.0185 meV per magnetic atom, in place of −0.0189.", "In its projected form, r²SCAN sees the spin density only along the direction that is being tested, so a tilt of the spins away from that direction has no exchange field. Symmetry lets the spins cant when they lie along some of these directions. The projected form leaves out the energy of that canting, which can exceed the whole anisotropy, and reverse its sign. Second variation in the multicollinear form, which includes canting but can also give an ion a false anisotropy, above all one of spin ½, would make the whole energy along b less that along [0.31 0 1] +0.0383 meV per magnetic atom, in place of +0.0042.", "The finest k-mesh has 240 points, with a smearing of 0.05 eV. The directions are compared by their free energies at that smearing. The PAW data and the cutoff, of 528 eV, are the defaults of the DFT code.", "The anisotropy is for 0 K, and includes the dipolar energy. We haven't tested the orbital moments against measurements. The anisotropy belongs to the distorted crystal, and can be quite different in space group P-31c, with which the relaxation began.", "The remaining notes are on the crystal's structure and ground state.", "The crystal's relaxation began in space group P-31c with 18 atoms in the primitive cell, and didn't keep that symmetry.", "The magnetic order is undecided, since the lowest states are too close to rank with confidence."]}, "run_times": {"this_property": ["r²SCAN single point, 2 runs (18 atoms, spin-polarised): 58 s (30 k-points) and 63 s (24 k-points) on 4 vCPUs (Intel Xeon).", "NumPy and SciPy, dipolar sum over the spin density: 30 s on 4 vCPUs (Intel Xeon).", "r²SCAN single point with force-theorem magnetic anisotropy, continued from the converged state, 3 runs (18 atoms, 30 k-points, spin-polarised): from 2.6 min to 11 min (240-point k-mesh for the non-self-consistent bands) on 4 vCPUs (Intel Xeon), summing to 20 min.", "Together these used 89 vCPU-minutes."]}}